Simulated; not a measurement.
{"series": "Sn in place of an atom near conductors' faces", "what_changes": "the face and the site", "about": "These values are gathered from the members' own records, and the series may have further members that aren't given here. A pair of members is compared in the methods that have both. The methods disagree on it if two put it in opposite orders, each by more than any stated margin, and it's otherwise too close to tell if one is within that margin. Signs are counted likewise. A percentage is null where the mean size is within the margin. Agreement between methods doesn't show that they're right.", "quantities": [{"quantity": "the formation energy at the inner site, in eV", "methods_and_checks": ["Plane-wave PAW DFT in VASP 6.6.1, with its usual datasets at 450 eV. rev-vdW-DF2 made the structures, from the proposals of the learned potential PET-MAD. RPBE, BEEF-vdW and r²SCAN+rVV10 are single points on those, with all lengths scaled to each one's own lattice. The face is an ideal one, in a small cell with no other defect, and energies are electronic unless they say otherwise. The outer site is that element's outermost, and the inner one the deepest that was calculated on the same sublattice, each with its depth under the face's outermost atoms. B, C, N, O, P, S, the halogens, Ga, As, In and Sb are counted from their hydrides less H2, H from H2, Mn from its free atom, and the rest from their solids. Our check against measurements, mostly quoted ones, had only lone atoms in pure metals, with no halogen and only two on a lattice site. It added the interstitials' zero-point energies. For the deepest H's energy against the enthalpy of solution in the bulk, in 14 cases (H), rev-vdW-DF2 was off by a mean 0.11 eV (24% of their mean size), and by 21% in the changes between them, which met our mark. The first figure is 42% in RPBE, 52% in BEEF-vdW and 23% in r²SCAN+rVV10. For the face's state against the deepest, beside the enthalpy of segregation, in 15 cases (C, S, Si and H), rev-vdW-DF2 was off by a mean 0.29 eV (23% of their mean size), and by 56% in the changes between them, which missed our mark. The first figure is 25% in RPBE, 25% in BEEF-vdW and 30% in r²SCAN+rVV10. Those on a lattice site were off by 0.70 eV (50%) and 0.75 eV (79%), against measurements that we had marked beforehand as weak."], "members": [{"member": "Al at 0.0 and 4.1 Å in CoAl(110)", "note": "The state at 0.0 Å may be a magnet, as its test with spin gave no usable energy.", "rev-vdW-DF2": 1.89, "RPBE": 1.96, "BEEF-vdW": 2.0, "r²SCAN+rVV10": 2.12}, {"member": "Al at 0.0 and 4.2 Å in NiAl(110)", "rev-vdW-DF2": 1.59, "RPBE": 1.66, "BEEF-vdW": 1.68, "r²SCAN+rVV10": 1.69}, {"member": "Al at 0.0 and 4.3 Å in RhAl(110)", "rev-vdW-DF2": 2.11, "RPBE": 2.16, "BEEF-vdW": 2.14, "r²SCAN+rVV10": 2.22}, {"member": "Al at 0.0 and 4.4 Å in IrAl(110)", "rev-vdW-DF2": 2.85, "RPBE": 2.9, "BEEF-vdW": 2.89, "r²SCAN+rVV10": 3.04}, {"member": "Al at 0.0 and 4.7 Å in θ-CuAl₂(001)", "BEEF-vdW": 0.8, "r²SCAN+rVV10": 0.9}, {"member": "Al at 0.0 and 5.3 Å in Al₃Ta(110)", "rev-vdW-DF2": 1.06, "RPBE": 1.19, "BEEF-vdW": 1.24, "r²SCAN+rVV10": 1.13}, {"member": "Al at 0.0 and 5.4 Å in Al₃Ti(110)"}, {"member": "Al at 0.0 and 5.5 Å in γ-TiAl(110)"}, {"member": "Al at 0.0 and 5.7 Å in NiAl(100)", "note": "The clean slab may be a magnet, as its test with spin gave no usable energy.", "rev-vdW-DF2": 1.69, "RPBE": 1.75, "BEEF-vdW": 1.77, "r²SCAN+rVV10": 1.8}, {"member": "Al at 0.0 and 5.8 Å in RuAl(100)", "rev-vdW-DF2": 1.34, "RPBE": 1.42, "BEEF-vdW": 1.4, "r²SCAN+rVV10": 1.33}, {"member": "Co at 0.0 and 3.8 Å in CoSi₂(110)", "note": "At 0.0 Å the guest lies 1.0 Å off the site, beside or over the vacancy, rather than in it.", "rev-vdW-DF2": 3.83, "RPBE": 3.78, "BEEF-vdW": 3.85, "r²SCAN+rVV10": 3.88}, {"member": "Co at 0.0 and 4.0 Å in Co(0001)"}, {"member": "Co at 0.1 and 4.3 Å in CoSi(100)", "note": "At 0.1 Å the guest lies 1.2 Å off the site, beside or over the vacancy, rather than in it. The clean slab may be a magnet, as its test with spin gave no usable energy. The state at 0.1 Å isn't the lowest that was found. A structure with the guest over 2.4 Å from the site lies 0.07 eV lower, in rev-vdW-DF2 on the structures' mesh, and such structures weren't sought for themselves. The state at 3.0 Å isn't the lowest that was found. A structure with one of the film's atoms moved by over 1.5 Å lies 1.97 eV lower, in rev-vdW-DF2 on the structures' mesh, and such structures weren't sought for themselves.", "rev-vdW-DF2": 4.74, "RPBE": 4.73, "BEEF-vdW": 4.8, "r²SCAN+rVV10": 4.99}, {"member": "Co at 0.2 and 4.1 Å in CoAl(110)", "note": "At 0.2 Å the guest lies 1.3 Å off the site, beside or over the vacancy, rather than in it. The state at 0.2 Å isn't the lowest that was found. A structure with the guest over 2.4 Å from the site lies 0.15 eV lower, in rev-vdW-DF2 on the structures' mesh, and such structures weren't sought for themselves. The state at 2.1 Å isn't the lowest that was found. A structure with one of the film's atoms moved by over 1.5 Å lies 2.14 eV lower, in rev-vdW-DF2 on the structures' mesh, and such structures weren't sought for themselves.", "rev-vdW-DF2": 3.98, "RPBE": 3.9, "BEEF-vdW": 4.04, "r²SCAN+rVV10": 4.23}, {"member": "Co at 0.7 and 3.8 Å in CoSi₂(111)", "note": "At 0.7 Å the guest lies 2.3 Å off the site, beside or over the vacancy, rather than in it. The state at 3.8 Å isn't the lowest that was found. A structure with one of the film's atoms moved by over 1.5 Å lies 0.61 eV lower, in rev-vdW-DF2 on the structures' mesh, and such structures weren't sought for themselves.", "rev-vdW-DF2": 3.82, "RPBE": 3.8, "BEEF-vdW": 3.92, "r²SCAN+rVV10": 3.9}, {"member": "Cu at 1.0 and 3.5 Å in θ-CuAl₂(001)", "rev-vdW-DF2": 1.98, "RPBE": 2.03, "BEEF-vdW": 2.08, "r²SCAN+rVV10": 2.41}, {"member": "Ir at 0.0 and 3.8 Å in Ir(100)", "rev-vdW-DF2": 0.7}, {"member": "Ir at 0.0 and 4.4 Å in Ir(111)", "BEEF-vdW": 0.7}, {"member": "Ir at 0.0 and 4.6 Å in Ir(211)"}, {"member": "Ir at 0.3 and 4.4 Å in IrAl(110)", "rev-vdW-DF2": 3.97, "RPBE": 4.0, "BEEF-vdW": 4.1, "r²SCAN+rVV10": 4.32}, {"member": "Ir at 0.6 and 3.5 Å in IrSi(011)", "note": "At 0.6 Å the guest lies 1.6 Å off the site, beside or over the vacancy, rather than in it. The state at 0.6 Å isn't the lowest that was found. A structure with the guest over 2.4 Å from the site lies 0.04 eV lower, in rev-vdW-DF2 on the structures' mesh, and such structures weren't sought for themselves. The state at 3.5 Å has a whole plane of the film shifted sideways by 0.4 Å, so its energy may depend on the slab's size. The state at 3.5 Å isn't the lowest that was found. A structure with one of the film's atoms moved by over 1.5 Å lies 0.24 eV lower, in rev-vdW-DF2 on the structures' mesh, and such structures weren't sought for themselves.", "rev-vdW-DF2": 2.02, "RPBE": 2.15, "BEEF-vdW": 2.28, "r²SCAN+rVV10": 2.1}, {"member": "Mo at 0.0 and 4.0 Å in Mo(321)", "note": "The state at 0.7 Å may be a magnet, as its test with spin gave no usable energy."}, {"member": "Mo at 0.0 and 4.4 Å in Mo(110)"}, {"member": "Mo at 0.0 and 4.6 Å in Mo(100)", "rev-vdW-DF2": 1.05, "RPBE": 1.15, "BEEF-vdW": 1.08, "r²SCAN+rVV10": 0.96}, {"member": "Mo at 0.0 and 5.2 Å in Mo(111)", "RPBE": 1.19, "BEEF-vdW": 1.11}, {"member": "Mo at 0.1 and 4.6 Å in tetragonal MoSi₂(110)", "note": "At 0.1 Å the guest lies 2.0 Å off the site, beside or over the vacancy, rather than in it.", "rev-vdW-DF2": 5.44, "RPBE": 5.62, "BEEF-vdW": 5.75, "r²SCAN+rVV10": 6.08}, {"member": "Mo at 0.6 and 4.1 Å in Mo₃Si(110)", "note": "The state at 2.4 Å isn't the lowest that was found. A structure with one of the film's atoms moved by over 1.5 Å lies 0.53 eV lower, in rev-vdW-DF2 on the structures' mesh, and such structures weren't sought for themselves.", "rev-vdW-DF2": 2.85, "RPBE": 2.91, "BEEF-vdW": 2.9, "r²SCAN+rVV10": 2.95}, {"member": "Mo at 1.1 and 5.0 Å in tetragonal MoSi₂(112)", "note": "The state at 3.1 Å isn't the lowest that was found. A structure with one of the film's atoms moved by over 1.5 Å lies 0.05 eV lower, in rev-vdW-DF2 on the structures' mesh, and such structures weren't sought for themselves.", "rev-vdW-DF2": 4.83, "RPBE": 4.97, "BEEF-vdW": 5.08, "r²SCAN+rVV10": 5.43}, {"member": "Mo at 1.2 and 4.6 Å in hexagonal MoSi₂(10-11)", "note": "At 1.2 Å the guest lies 1.4 Å off the site, beside or over the vacancy, rather than in it. The state at 2.4 Å isn't the lowest that was found. A structure with one of the film's atoms moved by over 1.5 Å lies 2.70 eV lower, in rev-vdW-DF2 on the structures' mesh, and such structures weren't sought for themselves.", "rev-vdW-DF2": 5.13, "RPBE": 5.25, "BEEF-vdW": 5.4, "r²SCAN+rVV10": 5.6}, {"member": "N at 0.0 and 4.3 Å in TiN(100)", "note": "At 0.0 Å the guest lies 1.7 Å off the site, beside or over the vacancy, rather than in it.", "rev-vdW-DF2": 10.87, "RPBE": 10.14, "BEEF-vdW": 10.7, "r²SCAN+rVV10": 11.42}, {"member": "Nb at 0.0 and 4.6 Å in Nb(110)"}, {"member": "Nb at 0.7 and 4.1 Å in NbSi₂(10-12)", "note": "At 0.7 Å the guest lies 1.3 Å off the site, beside or over the vacancy, rather than in it. The state at 3.3 Å isn't the lowest that was found. A structure with one of the film's atoms moved by over 1.5 Å lies 0.05 eV lower, in rev-vdW-DF2 on the structures' mesh, and such structures weren't sought for themselves.", "rev-vdW-DF2": 4.51, "RPBE": 4.6, "BEEF-vdW": 4.72, "r²SCAN+rVV10": 4.91}, {"member": "Ni at 0.0 and 4.0 Å in Ni(111)", "rev-vdW-DF2": -0.02, "RPBE": 0.05, "BEEF-vdW": -0.01}, {"member": "Ni at 0.0 and 4.4 Å in δ-Ni₂Si(100)", "note": "The clean slab may be a magnet, as its test with spin gave no usable energy. The state at 3.8 Å has one of the film's atoms 1.5 Å off its site, so its energy includes that rearrangement.", "rev-vdW-DF2": 3.05, "RPBE": 3.04, "BEEF-vdW": 3.09, "r²SCAN+rVV10": 3.29}, {"member": "Ni at 0.0 and 5.2 Å in Ni(100)", "RPBE": -0.05, "r²SCAN+rVV10": 0.09}, {"member": "Ni at 0.1 and 5.0 Å in NiSi(010)", "note": "At 0.1 Å the guest lies 1.3 Å off the site, beside or over the vacancy, rather than in it. The state at 0.1 Å isn't the lowest that was found. A structure with one of the film's atoms moved by over 1.5 Å lies 0.05 eV lower, in rev-vdW-DF2 on the structures' mesh, and such structures weren't sought for themselves. The state at 3.3 Å isn't the lowest that was found. A structure with one of the film's atoms moved by over 1.5 Å lies 1.87 eV lower, in rev-vdW-DF2 on the structures' mesh, and such structures weren't sought for themselves.", "rev-vdW-DF2": 3.97, "RPBE": 3.92, "BEEF-vdW": 3.94, "r²SCAN+rVV10": 4.21}, {"member": "Ni at 0.2 and 4.2 Å in NiAl(110)", "note": "At 0.2 Å the guest lies 1.5 Å off the site, beside or over the vacancy, rather than in it. The state at 2.1 Å isn't the lowest that was found. A structure with one of the film's atoms moved by over 1.5 Å lies 1.44 eV lower, in rev-vdW-DF2 on the structures' mesh, and such structures weren't sought for themselves.", "rev-vdW-DF2": 3.63, "RPBE": 3.56, "BEEF-vdW": 3.67, "r²SCAN+rVV10": 3.83}, {"member": "Ni at 0.3 and 4.0 Å in NiSi(111)", "note": "At 0.3 Å the guest lies 1.8 Å off the site, beside or over the vacancy, rather than in it. The state at 0.3 Å isn't the lowest that was found. A structure with the guest over 2.4 Å from the site lies 0.21 eV lower, in rev-vdW-DF2 on the structures' mesh, and such structures weren't sought for themselves. The state at 0.5 Å has one of the film's atoms 1.4 Å off its site, so its energy includes that rearrangement. The state at 1.7 Å isn't the lowest that was found. A structure with the guest over 2.4 Å from the site lies 1.87 eV lower, in rev-vdW-DF2 on the structures' mesh, and such structures weren't sought for themselves. The state at 4.0 Å isn't the lowest that was found. A structure with one of the film's atoms moved by over 1.5 Å lies 1.79 eV lower, in rev-vdW-DF2 on the structures' mesh, and such structures weren't sought for themselves.", "rev-vdW-DF2": 3.82, "RPBE": 3.76, "BEEF-vdW": 3.79, "r²SCAN+rVV10": 4.07}, {"member": "Ni at 0.7 and 3.8 Å in NiSi₂(111)", "note": "The state at 3.8 Å isn't the lowest that was found. A structure with one of the film's atoms moved by over 1.5 Å lies 1.08 eV lower, in rev-vdW-DF2 on the structures' mesh, and such structures weren't sought for themselves.", "rev-vdW-DF2": 4.9, "RPBE": 4.83, "BEEF-vdW": 4.92, "r²SCAN+rVV10": 5.82}, {"member": "Ni at 1.4 and 4.3 Å in NiAl(100)", "note": "The clean slab may be a magnet, as its test with spin gave no usable energy.", "rev-vdW-DF2": 3.52, "RPBE": 3.47, "BEEF-vdW": 3.57, "r²SCAN+rVV10": 3.77}, {"member": "Pd at 0.0 and 3.9 Å in Pd(100)", "rev-vdW-DF2": -2.24, "RPBE": -2.14, "BEEF-vdW": -2.25, "r²SCAN+rVV10": -2.37}, {"member": "Pd at 0.0 and 4.5 Å in Pd(111)", "rev-vdW-DF2": -2.22, "RPBE": -2.15, "BEEF-vdW": -2.26, "r²SCAN+rVV10": -2.38}, {"member": "Pt at 0.0 and 4.6 Å in Pt(111)", "rev-vdW-DF2": -1.27, "RPBE": -1.24, "BEEF-vdW": -1.37, "r²SCAN+rVV10": -1.5}, {"member": "Pt at 1.0 and 4.0 Å in PtSi(011)", "note": "At 1.0 Å the guest lies 1.9 Å off the site, beside or over the vacancy, rather than in it. The state at 4.0 Å isn't the lowest that was found. A structure with one of the film's atoms moved by over 1.5 Å lies 0.90 eV lower, in rev-vdW-DF2 on the structures' mesh, and such structures weren't sought for themselves.", "rev-vdW-DF2": 3.73, "RPBE": 3.8, "BEEF-vdW": 3.75, "r²SCAN+rVV10": 4.14}, {"member": "Rh at 0.0 and 3.7 Å in Rh(100)"}, {"member": "Rh at 0.0 and 4.3 Å in Rh(111)", "RPBE": -0.4}, {"member": "Rh at 0.0 and 4.5 Å in Rh(211)"}, {"member": "Rh at 0.0 and 5.2 Å in Rh(110)", "note": "The state at 5.2 Å may be a magnet, as its test with spin gave no usable energy."}, {"member": "Rh at 0.2 and 4.3 Å in RhAl(110)", "note": "At 0.2 Å the guest lies 1.0 Å off the site, beside or over the vacancy, rather than in it. The state at 2.3 Å isn't the lowest that was found. A structure with one of the film's atoms moved by over 1.5 Å lies 1.71 eV lower, in rev-vdW-DF2 on the structures' mesh, and such structures weren't sought for themselves.", "rev-vdW-DF2": 4.43, "RPBE": 4.42, "BEEF-vdW": 4.49, "r²SCAN+rVV10": 4.74}, {"member": "Rh at 0.5 and 3.3 Å in MnP-type RhSi(011)", "note": "At 0.5 Å the guest lies 1.5 Å off the site, beside or over the vacancy, rather than in it. The state at 3.3 Å has a whole plane of the film shifted sideways by 0.4 Å, so its energy may depend on the slab's size.", "rev-vdW-DF2": 2.86, "RPBE": 2.99, "BEEF-vdW": 3.06, "r²SCAN+rVV10": 3.05}, {"member": "Ru at 0.0 and 3.9 Å in Ru(10-15)", "RPBE": 0.7}, {"member": "Ru at 0.0 and 4.2 Å in Ru(0001)"}, {"member": "Ru at 0.0 and 4.2 Å in RuAl(110)", "rev-vdW-DF2": 1.39, "RPBE": 1.47, "BEEF-vdW": 1.48, "r²SCAN+rVV10": 1.28}, {"member": "Ru at 0.0 and 4.4 Å in Ru(10-11)", "RPBE": 0.8}, {"member": "Ru at 0.0 and 4.6 Å in Ru(10-10)"}, {"member": "Ru at 0.2 and 4.2 Å in CsCl-type RuSi(110)", "note": "At 0.2 Å the guest lies 2.0 Å off the site, beside or over the vacancy, rather than in it. The state at 2.2 Å isn't the lowest that was found. A structure with one of the film's atoms moved by over 1.5 Å lies 1.83 eV lower, in rev-vdW-DF2 on the structures' mesh, and such structures weren't sought for themselves.", "rev-vdW-DF2": 4.77, "RPBE": 4.86, "BEEF-vdW": 4.94, "r²SCAN+rVV10": 5.41}, {"member": "Ru at 1.3 and 4.3 Å in RuAl(100)", "note": "The state at 1.3 Å isn't the lowest that was found. A structure with the guest over 2.4 Å from the site lies 0.98 eV lower, in rev-vdW-DF2 on the structures' mesh, and such structures weren't sought for themselves.", "rev-vdW-DF2": 1.22, "RPBE": 1.34, "BEEF-vdW": 1.34, "r²SCAN+rVV10": 1.1}, {"member": "Si at 0.0 and 3.2 Å in Mo₃Si(110)", "rev-vdW-DF2": 1.69, "RPBE": 1.83, "BEEF-vdW": 1.81, "r²SCAN+rVV10": 1.74}, {"member": "Si at 0.0 and 3.8 Å in CoSi₂(110)", "rev-vdW-DF2": 1.63, "RPBE": 1.71, "BEEF-vdW": 1.72, "r²SCAN+rVV10": 1.77}, {"member": "Si at 0.0 and 4.1 Å in NbSi₂(10-12)", "rev-vdW-DF2": 1.45, "RPBE": 1.62, "BEEF-vdW": 1.65, "r²SCAN+rVV10": 1.5}, {"member": "Si at 0.0 and 4.2 Å in CsCl-type RuSi(110)", "rev-vdW-DF2": 2.17, "RPBE": 2.33, "BEEF-vdW": 2.27, "r²SCAN+rVV10": 2.31}, {"member": "Si at 0.0 and 4.2 Å in MnP-type RhSi(011)", "rev-vdW-DF2": 1.53, "RPBE": 1.64, "BEEF-vdW": 1.62, "r²SCAN+rVV10": 1.66}, {"member": "Si at 0.0 and 4.2 Å in TaSi₂(10-12)", "rev-vdW-DF2": 1.65, "RPBE": 1.81, "BEEF-vdW": 1.87, "r²SCAN+rVV10": 1.73}, {"member": "Si at 0.0 and 4.4 Å in C54-TiSi₂(111)", "rev-vdW-DF2": 1.3, "RPBE": 1.44, "BEEF-vdW": 1.52, "r²SCAN+rVV10": 1.35}, {"member": "Si at 0.0 and 4.4 Å in CoSi(100)", "note": "The clean slab may be a magnet, as its test with spin gave no usable energy.", "rev-vdW-DF2": 2.42, "RPBE": 2.53, "BEEF-vdW": 2.55, "r²SCAN+rVV10": 2.69}, {"member": "Si at 0.0 and 4.4 Å in tetragonal MoSi₂(112)", "rev-vdW-DF2": 1.79, "RPBE": 1.96, "BEEF-vdW": 1.99, "r²SCAN+rVV10": 1.89}, {"member": "Si at 0.0 and 4.4 Å in tetragonal WSi₂(112)", "rev-vdW-DF2": 2.0, "RPBE": 2.18, "BEEF-vdW": 2.22, "r²SCAN+rVV10": 2.11}, {"member": "Si at 0.0 and 4.5 Å in IrSi(011)", "note": "The state at 1.5 Å isn't the lowest that was found. A structure with the guest over 2.4 Å from the site lies 0.04 eV lower, in rev-vdW-DF2 on the structures' mesh, and such structures weren't sought for themselves. The state at 4.5 Å has a whole plane of the film shifted sideways by 0.3 Å, so its energy may depend on the slab's size.", "rev-vdW-DF2": 1.47, "RPBE": 1.61, "BEEF-vdW": 1.67, "r²SCAN+rVV10": 1.61}, {"member": "Si at 0.0 and 4.5 Å in hexagonal MoSi₂(10-11)", "rev-vdW-DF2": 1.98, "RPBE": 2.16, "BEEF-vdW": 2.2, "r²SCAN+rVV10": 2.11}, {"member": "Si at 0.0 and 4.5 Å in tetragonal MoSi₂(110)", "note": "At 0.0 Å the guest lies 1.2 Å off the site, beside or over the vacancy, rather than in it.", "rev-vdW-DF2": 1.99, "RPBE": 2.17, "BEEF-vdW": 2.2, "r²SCAN+rVV10": 2.09}, {"member": "Si at 0.0 and 4.6 Å in C54-TiSi₂(131)", "rev-vdW-DF2": 1.29, "RPBE": 1.43, "BEEF-vdW": 1.51, "r²SCAN+rVV10": 1.35}, {"member": "Si at 0.0 and 4.6 Å in NiSi₂(111)", "note": "The state at 1.4 Å isn't the lowest that was found. A structure with the guest over 2.4 Å from the site lies 0.61 eV lower, in rev-vdW-DF2 on the structures' mesh, and such structures weren't sought for themselves.", "RPBE": 1.27, "BEEF-vdW": 1.26, "r²SCAN+rVV10": 1.4}, {"member": "Si at 0.0 and 4.9 Å in NiSi(111)", "rev-vdW-DF2": 1.21, "RPBE": 1.28, "BEEF-vdW": 1.24, "r²SCAN+rVV10": 1.3}, {"member": "Si at 0.0 and 5.0 Å in NiSi(010)", "note": "The state at 1.6 Å isn't the lowest that was found. A structure with one of the film's atoms moved by over 1.5 Å lies 0.78 eV lower, in rev-vdW-DF2 on the structures' mesh, and such structures weren't sought for themselves.", "rev-vdW-DF2": 1.31, "RPBE": 1.4, "BEEF-vdW": 1.39, "r²SCAN+rVV10": 1.41}, {"member": "Si at 0.0 and 5.0 Å in TiSi(210)", "note": "The state at 0.0 Å may be a magnet, as its test with spin gave no usable energy.", "rev-vdW-DF2": 1.89, "RPBE": 2.04, "BEEF-vdW": 2.15, "r²SCAN+rVV10": 1.99}, {"member": "Si at 0.0 and 5.1 Å in PtSi(011)", "note": "The state at 1.9 Å isn't the lowest that was found. A structure with the guest over 2.4 Å from the site lies 0.24 eV lower, in rev-vdW-DF2 on the structures' mesh, and such structures weren't sought for themselves."}, {"member": "Si at 0.0 and 5.1 Å in Ti₅Si₃(0001)", "rev-vdW-DF2": 1.46, "RPBE": 1.59, "BEEF-vdW": 1.69, "r²SCAN+rVV10": 1.49}, {"member": "Si at 0.0 and 5.4 Å in C49-TiSi₂(021)", "rev-vdW-DF2": 1.49, "RPBE": 1.64, "BEEF-vdW": 1.72, "r²SCAN+rVV10": 1.59}, {"member": "Si at 0.0 and 5.6 Å in ZrSi₂(021)", "note": "The state at 5.3 Å wasn't fully relaxed, and has a force of 0.11 eV/Å.", "rev-vdW-DF2": 1.27, "RPBE": 1.42, "BEEF-vdW": 1.48, "r²SCAN+rVV10": 1.34}, {"member": "Si at 0.0 and 6.1 Å in CoSi₂(111)", "note": "The state at 1.5 Å isn't the lowest that was found. A structure with the guest over 2.4 Å from the site lies 0.82 eV lower, in rev-vdW-DF2 on the structures' mesh, and such structures weren't sought for themselves.", "rev-vdW-DF2": 1.7, "RPBE": 1.8, "BEEF-vdW": 1.8, "r²SCAN+rVV10": 1.85}, {"member": "Si at 0.4 and 5.4 Å in ScSi(010)", "note": "The state at 5.4 Å may be a magnet, as its test with spin gave no usable energy."}, {"member": "Si at 0.6 and 3.5 Å in δ-Ni₂Si(100)", "note": "At 0.6 Å the guest lies 0.9 Å off the site, beside or over the vacancy, rather than in it. The clean slab may be a magnet, as its test with spin gave no usable energy.", "rev-vdW-DF2": 1.66, "RPBE": 1.74, "BEEF-vdW": 1.73, "r²SCAN+rVV10": 1.89}, {"member": "Ta at 0.0 and 4.6 Å in Ta(110)", "RPBE": -0.07, "BEEF-vdW": -0.06}, {"member": "Ta at 0.8 and 4.2 Å in TaSi₂(10-12)", "note": "At 0.8 Å the guest lies 1.4 Å off the site, beside or over the vacancy, rather than in it. The state at 3.3 Å isn't the lowest that was found. A structure with one of the film's atoms moved by over 1.5 Å lies 0.44 eV lower, in rev-vdW-DF2 on the structures' mesh, and such structures weren't sought for themselves. The state at 4.2 Å isn't the lowest that was found. A structure with one of the film's atoms moved by over 1.5 Å lies 0.09 eV lower, in rev-vdW-DF2 on the structures' mesh, and such structures weren't sought for themselves.", "rev-vdW-DF2": 4.77, "RPBE": 4.85, "BEEF-vdW": 5.01, "r²SCAN+rVV10": 5.23}, {"member": "Ta at 1.3 and 4.0 Å in Al₃Ta(110)", "note": "At 1.3 Å the guest lies 2.2 Å off the site, beside or over the vacancy, rather than in it. At 4.0 Å the guest lies 0.9 Å off the site, beside or over the vacancy, rather than in it.", "rev-vdW-DF2": 2.66, "RPBE": 2.77, "BEEF-vdW": 2.92, "r²SCAN+rVV10": 3.22}, {"member": "Ti at 0.0 and 4.5 Å in Ti(0001)", "note": "The clean slab is 0.02 eV lower with spin in rev-vdW-DF2, with a moment of 5.1 μB. Every method's energy includes that gain, and the structure wasn't relaxed with it. The state at 2.2 Å is 0.02 eV lower with spin in rev-vdW-DF2, with a moment of 7.0 μB. Every method's energy includes that gain, and the structure wasn't relaxed with it. The state at 4.5 Å is 0.02 eV lower with spin in rev-vdW-DF2, with a moment of 5.5 μB. Every method's energy includes that gain, and the structure wasn't relaxed with it.", "rev-vdW-DF2": -1.11, "BEEF-vdW": -0.92, "r²SCAN+rVV10": -1.24}, {"member": "Ti at 0.0 and 4.6 Å in C54-TiSi₂(131)", "rev-vdW-DF2": 4.09, "RPBE": 4.07, "BEEF-vdW": 4.26, "r²SCAN+rVV10": 4.39}, {"member": "Ti at 0.2 and 4.2 Å in TiN(100)", "note": "At 0.2 Å the guest lies 1.2 Å off the site, beside or over the vacancy, rather than in it.", "rev-vdW-DF2": 7.05, "RPBE": 6.8, "BEEF-vdW": 6.81, "r²SCAN+rVV10": 7.07}, {"member": "Ti at 0.2 and 5.1 Å in Ti₅Si₃(0001)", "note": "The state at 1.1 Å isn't the lowest that was found. A structure with one of the film's atoms moved by over 1.5 Å lies 1.58 eV lower, in rev-vdW-DF2 on the structures' mesh, and such structures weren't sought for themselves.", "rev-vdW-DF2": 2.03, "RPBE": 2.17, "BEEF-vdW": 2.16, "r²SCAN+rVV10": 2.23}, {"member": "Ti at 0.4 and 5.1 Å in TiSi(210)", "note": "At 0.4 Å the guest lies 1.3 Å off the site, beside or over the vacancy, rather than in it.", "rev-vdW-DF2": 4.56, "RPBE": 4.54, "BEEF-vdW": 4.66, "r²SCAN+rVV10": 4.89}, {"member": "Ti at 1.0 and 4.7 Å in C54-TiSi₂(111)", "note": "At 1.0 Å the guest lies 2.2 Å off the site, beside or over the vacancy, rather than in it. The state at 1.8 Å isn't the lowest that was found. A structure with the guest over 2.4 Å from the site lies 0.62 eV lower, in rev-vdW-DF2 on the structures' mesh, and such structures weren't sought for themselves.", "rev-vdW-DF2": 4.57, "RPBE": 4.57, "BEEF-vdW": 4.74, "r²SCAN+rVV10": 4.92}, {"member": "Ti at 1.3 and 4.0 Å in Al₃Ti(110)", "note": "At 1.3 Å the guest lies 2.1 Å off the site, beside or over the vacancy, rather than in it. At 4.0 Å the guest lies 0.9 Å off the site, beside or over the vacancy, rather than in it.", "rev-vdW-DF2": 2.23, "RPBE": 2.32, "BEEF-vdW": 2.48, "r²SCAN+rVV10": 2.64}, {"member": "Ti at 1.3 and 4.2 Å in γ-TiAl(110)", "r²SCAN+rVV10": 0.9}, {"member": "W at 0.0 and 4.4 Å in W(110)", "rev-vdW-DF2": 1.79, "RPBE": 1.91, "BEEF-vdW": 1.88, "r²SCAN+rVV10": 1.76}, {"member": "W at 0.0 and 4.6 Å in W(100)", "rev-vdW-DF2": 2.14, "RPBE": 2.27, "BEEF-vdW": 2.24, "r²SCAN+rVV10": 2.12}, {"member": "W at 1.2 and 5.1 Å in tetragonal WSi₂(112)", "note": "The state at 3.1 Å isn't the lowest that was found. A structure with one of the film's atoms moved by over 1.5 Å lies 0.06 eV lower, in rev-vdW-DF2 on the structures' mesh, and such structures weren't sought for themselves.", "rev-vdW-DF2": 4.42, "RPBE": 4.54, "BEEF-vdW": 4.66, "r²SCAN+rVV10": 4.93}]}, {"quantity": "the energy at the outer site over that at the inner, in eV", "methods_and_checks": ["Plane-wave PAW DFT in VASP 6.6.1, with its usual datasets at 450 eV. rev-vdW-DF2 made the structures, from the proposals of the learned potential PET-MAD. RPBE, BEEF-vdW and r²SCAN+rVV10 are single points on those, with all lengths scaled to each one's own lattice. The face is an ideal one, in a small cell with no other defect, and energies are electronic unless they say otherwise. The outer site is that element's outermost, and the inner one the deepest that was calculated on the same sublattice, each with its depth under the face's outermost atoms. B, C, N, O, P, S, the halogens, Ga, As, In and Sb are counted from their hydrides less H2, H from H2, Mn from its free atom, and the rest from their solids. Our check against measurements, mostly quoted ones, had only lone atoms in pure metals, with no halogen and only two on a lattice site. It added the interstitials' zero-point energies. For the deepest H's energy against the enthalpy of solution in the bulk, in 14 cases (H), rev-vdW-DF2 was off by a mean 0.11 eV (24% of their mean size), and by 21% in the changes between them, which met our mark. The first figure is 42% in RPBE, 52% in BEEF-vdW and 23% in r²SCAN+rVV10. For the face's state against the deepest, beside the enthalpy of segregation, in 15 cases (C, S, Si and H), rev-vdW-DF2 was off by a mean 0.29 eV (23% of their mean size), and by 56% in the changes between them, which missed our mark. The first figure is 25% in RPBE, 25% in BEEF-vdW and 30% in r²SCAN+rVV10. Those on a lattice site were off by 0.70 eV (50%) and 0.75 eV (79%), against measurements that we had marked beforehand as weak."], "members": [{"member": "Al at 0.0 and 4.1 Å in CoAl(110)", "note": "The state at 0.0 Å may be a magnet, as its test with spin gave no usable energy.", "rev-vdW-DF2": -1.97, "RPBE": -1.97, "BEEF-vdW": -2.03, "r²SCAN+rVV10": -2.19}, {"member": "Al at 0.0 and 4.2 Å in NiAl(110)", "rev-vdW-DF2": -1.57, "RPBE": -1.6, "BEEF-vdW": -1.65, "r²SCAN+rVV10": -1.64}, {"member": "Al at 0.0 and 4.3 Å in RhAl(110)", "rev-vdW-DF2": -2.15, "RPBE": -2.13, "BEEF-vdW": -2.16, "r²SCAN+rVV10": -2.26}, {"member": "Al at 0.0 and 4.4 Å in IrAl(110)", "rev-vdW-DF2": -2.66, "RPBE": -2.65, "BEEF-vdW": -2.69, "r²SCAN+rVV10": -2.82}, {"member": "Al at 0.0 and 4.7 Å in θ-CuAl₂(001)", "BEEF-vdW": -1.04, "r²SCAN+rVV10": -1.0}, {"member": "Al at 0.0 and 5.3 Å in Al₃Ta(110)", "rev-vdW-DF2": -1.12, "RPBE": -1.21, "BEEF-vdW": -1.27, "r²SCAN+rVV10": -1.17}, {"member": "Al at 0.0 and 5.4 Å in Al₃Ti(110)", "rev-vdW-DF2": -0.77, "RPBE": -0.88, "r²SCAN+rVV10": -0.86}, {"member": "Al at 0.0 and 5.5 Å in γ-TiAl(110)"}, {"member": "Al at 0.0 and 5.7 Å in NiAl(100)", "note": "The clean slab may be a magnet, as its test with spin gave no usable energy.", "rev-vdW-DF2": -1.88, "RPBE": -1.95, "BEEF-vdW": -2.03, "r²SCAN+rVV10": -1.88}, {"member": "Al at 0.0 and 5.8 Å in RuAl(100)", "rev-vdW-DF2": -0.88}, {"member": "Co at 0.0 and 3.8 Å in CoSi₂(110)", "note": "At 0.0 Å the guest lies 1.0 Å off the site, beside or over the vacancy, rather than in it.", "rev-vdW-DF2": -3.4, "RPBE": -3.18, "BEEF-vdW": -3.34, "r²SCAN+rVV10": -3.53}, {"member": "Co at 0.0 and 4.0 Å in Co(0001)", "rev-vdW-DF2": -2.09, "RPBE": -1.91, "BEEF-vdW": -1.95, "r²SCAN+rVV10": -2.15}, {"member": "Co at 0.1 and 4.3 Å in CoSi(100)", "note": "At 0.1 Å the guest lies 1.2 Å off the site, beside or over the vacancy, rather than in it. The clean slab may be a magnet, as its test with spin gave no usable energy. The state at 0.1 Å isn't the lowest that was found. A structure with the guest over 2.4 Å from the site lies 0.07 eV lower, in rev-vdW-DF2 on the structures' mesh, and such structures weren't sought for themselves. The state at 3.0 Å isn't the lowest that was found. A structure with one of the film's atoms moved by over 1.5 Å lies 1.97 eV lower, in rev-vdW-DF2 on the structures' mesh, and such structures weren't sought for themselves.", "rev-vdW-DF2": -4.52, "RPBE": -4.34, "BEEF-vdW": -4.5, "r²SCAN+rVV10": -4.77}, {"member": "Co at 0.2 and 4.1 Å in CoAl(110)", "note": "At 0.2 Å the guest lies 1.3 Å off the site, beside or over the vacancy, rather than in it. The state at 0.2 Å isn't the lowest that was found. A structure with the guest over 2.4 Å from the site lies 0.15 eV lower, in rev-vdW-DF2 on the structures' mesh, and such structures weren't sought for themselves. The state at 2.1 Å isn't the lowest that was found. A structure with one of the film's atoms moved by over 1.5 Å lies 2.14 eV lower, in rev-vdW-DF2 on the structures' mesh, and such structures weren't sought for themselves.", "rev-vdW-DF2": -3.97, "RPBE": -3.81, "BEEF-vdW": -3.94, "r²SCAN+rVV10": -4.27}, {"member": "Co at 0.7 and 3.8 Å in CoSi₂(111)", "note": "At 0.7 Å the guest lies 2.3 Å off the site, beside or over the vacancy, rather than in it. The state at 3.8 Å isn't the lowest that was found. A structure with one of the film's atoms moved by over 1.5 Å lies 0.61 eV lower, in rev-vdW-DF2 on the structures' mesh, and such structures weren't sought for themselves.", "rev-vdW-DF2": -2.59, "RPBE": -2.52, "BEEF-vdW": -2.76, "r²SCAN+rVV10": -2.67}, {"member": "Ir at 0.0 and 3.8 Å in Ir(100)", "rev-vdW-DF2": -2.53, "RPBE": -2.32, "BEEF-vdW": -2.31, "r²SCAN+rVV10": -2.44}, {"member": "Ir at 0.0 and 4.4 Å in Ir(111)", "rev-vdW-DF2": -2.2, "RPBE": -2.04, "BEEF-vdW": -2.02, "r²SCAN+rVV10": -2.15}, {"member": "Ir at 0.0 and 4.6 Å in Ir(211)", "rev-vdW-DF2": -3.21, "RPBE": -2.97, "BEEF-vdW": -2.96, "r²SCAN+rVV10": -3.14}, {"member": "Ir at 0.3 and 4.4 Å in IrAl(110)", "rev-vdW-DF2": -3.33, "RPBE": -3.2, "BEEF-vdW": -3.24, "r²SCAN+rVV10": -3.49}, {"member": "Ir at 0.6 and 3.5 Å in IrSi(011)", "note": "At 0.6 Å the guest lies 1.6 Å off the site, beside or over the vacancy, rather than in it. The state at 0.6 Å isn't the lowest that was found. A structure with the guest over 2.4 Å from the site lies 0.04 eV lower, in rev-vdW-DF2 on the structures' mesh, and such structures weren't sought for themselves. The state at 3.5 Å has a whole plane of the film shifted sideways by 0.4 Å, so its energy may depend on the slab's size. The state at 3.5 Å isn't the lowest that was found. A structure with one of the film's atoms moved by over 1.5 Å lies 0.24 eV lower, in rev-vdW-DF2 on the structures' mesh, and such structures weren't sought for themselves.", "rev-vdW-DF2": -1.9, "RPBE": -1.73, "BEEF-vdW": -1.85, "r²SCAN+rVV10": -1.72}, {"member": "Mo at 0.0 and 4.0 Å in Mo(321)", "note": "The state at 0.7 Å may be a magnet, as its test with spin gave no usable energy.", "rev-vdW-DF2": -2.69, "RPBE": -2.62, "BEEF-vdW": -2.63, "r²SCAN+rVV10": -2.75}, {"member": "Mo at 0.0 and 4.4 Å in Mo(110)", "rev-vdW-DF2": -2.34, "RPBE": -2.25, "BEEF-vdW": -2.27, "r²SCAN+rVV10": -2.36}, {"member": "Mo at 0.0 and 4.6 Å in Mo(100)", "rev-vdW-DF2": -3.04, "RPBE": -2.93, "BEEF-vdW": -2.96, "r²SCAN+rVV10": -2.97}, {"member": "Mo at 0.0 and 5.2 Å in Mo(111)", "rev-vdW-DF2": -2.97, "RPBE": -2.85, "BEEF-vdW": -2.9, "r²SCAN+rVV10": -2.95}, {"member": "Mo at 0.1 and 4.6 Å in tetragonal MoSi₂(110)", "note": "At 0.1 Å the guest lies 2.0 Å off the site, beside or over the vacancy, rather than in it.", "rev-vdW-DF2": -4.2, "RPBE": -4.17, "BEEF-vdW": -4.33, "r²SCAN+rVV10": -4.39}, {"member": "Mo at 0.6 and 4.1 Å in Mo₃Si(110)", "note": "The state at 2.4 Å isn't the lowest that was found. A structure with one of the film's atoms moved by over 1.5 Å lies 0.53 eV lower, in rev-vdW-DF2 on the structures' mesh, and such structures weren't sought for themselves.", "rev-vdW-DF2": -2.03, "RPBE": -1.91, "BEEF-vdW": -1.96, "r²SCAN+rVV10": -1.9}, {"member": "Mo at 1.2 and 4.6 Å in hexagonal MoSi₂(10-11)", "note": "At 1.2 Å the guest lies 1.4 Å off the site, beside or over the vacancy, rather than in it. The state at 2.4 Å isn't the lowest that was found. A structure with one of the film's atoms moved by over 1.5 Å lies 2.70 eV lower, in rev-vdW-DF2 on the structures' mesh, and such structures weren't sought for themselves.", "rev-vdW-DF2": -3.54, "RPBE": -3.47, "BEEF-vdW": -3.6, "r²SCAN+rVV10": -3.71}, {"member": "N at 0.0 and 4.3 Å in TiN(100)", "note": "At 0.0 Å the guest lies 1.7 Å off the site, beside or over the vacancy, rather than in it.", "rev-vdW-DF2": -9.07, "RPBE": -8.87, "BEEF-vdW": -9.09, "r²SCAN+rVV10": -9.63}, {"member": "Nb at 0.0 and 4.6 Å in Nb(110)", "r²SCAN+rVV10": -0.92}, {"member": "Nb at 0.7 and 4.1 Å in NbSi₂(10-12)", "note": "At 0.7 Å the guest lies 1.3 Å off the site, beside or over the vacancy, rather than in it. The state at 3.3 Å isn't the lowest that was found. A structure with one of the film's atoms moved by over 1.5 Å lies 0.05 eV lower, in rev-vdW-DF2 on the structures' mesh, and such structures weren't sought for themselves.", "rev-vdW-DF2": -3.08, "RPBE": -3.05, "BEEF-vdW": -3.27, "r²SCAN+rVV10": -3.25}, {"member": "Ni at 0.0 and 4.0 Å in Ni(111)", "rev-vdW-DF2": -1.61, "RPBE": -1.45, "BEEF-vdW": -1.44, "r²SCAN+rVV10": -1.66}, {"member": "Ni at 0.0 and 4.4 Å in δ-Ni₂Si(100)", "note": "The clean slab may be a magnet, as its test with spin gave no usable energy. The state at 3.8 Å has one of the film's atoms 1.5 Å off its site, so its energy includes that rearrangement.", "rev-vdW-DF2": -3.61, "RPBE": -3.46, "BEEF-vdW": -3.63, "r²SCAN+rVV10": -3.88}, {"member": "Ni at 0.0 and 5.2 Å in Ni(100)", "rev-vdW-DF2": -1.69, "RPBE": -1.51, "BEEF-vdW": -1.51, "r²SCAN+rVV10": -1.91}, {"member": "Ni at 0.1 and 5.0 Å in NiSi(010)", "note": "At 0.1 Å the guest lies 1.3 Å off the site, beside or over the vacancy, rather than in it. The state at 0.1 Å isn't the lowest that was found. A structure with one of the film's atoms moved by over 1.5 Å lies 0.05 eV lower, in rev-vdW-DF2 on the structures' mesh, and such structures weren't sought for themselves. The state at 3.3 Å isn't the lowest that was found. A structure with one of the film's atoms moved by over 1.5 Å lies 1.87 eV lower, in rev-vdW-DF2 on the structures' mesh, and such structures weren't sought for themselves.", "rev-vdW-DF2": -3.72, "RPBE": -3.5, "BEEF-vdW": -3.62, "r²SCAN+rVV10": -3.92}, {"member": "Ni at 0.2 and 4.2 Å in NiAl(110)", "note": "At 0.2 Å the guest lies 1.5 Å off the site, beside or over the vacancy, rather than in it. The state at 2.1 Å isn't the lowest that was found. A structure with one of the film's atoms moved by over 1.5 Å lies 1.44 eV lower, in rev-vdW-DF2 on the structures' mesh, and such structures weren't sought for themselves.", "rev-vdW-DF2": -3.36, "RPBE": -3.23, "BEEF-vdW": -3.33, "r²SCAN+rVV10": -3.54}, {"member": "Ni at 0.3 and 4.0 Å in NiSi(111)", "note": "At 0.3 Å the guest lies 1.8 Å off the site, beside or over the vacancy, rather than in it. The state at 0.3 Å isn't the lowest that was found. A structure with the guest over 2.4 Å from the site lies 0.21 eV lower, in rev-vdW-DF2 on the structures' mesh, and such structures weren't sought for themselves. The state at 0.5 Å has one of the film's atoms 1.4 Å off its site, so its energy includes that rearrangement. The state at 1.7 Å isn't the lowest that was found. A structure with the guest over 2.4 Å from the site lies 1.87 eV lower, in rev-vdW-DF2 on the structures' mesh, and such structures weren't sought for themselves. The state at 4.0 Å isn't the lowest that was found. A structure with one of the film's atoms moved by over 1.5 Å lies 1.79 eV lower, in rev-vdW-DF2 on the structures' mesh, and such structures weren't sought for themselves.", "rev-vdW-DF2": -3.05, "RPBE": -3.0, "BEEF-vdW": -3.11, "r²SCAN+rVV10": -3.23}, {"member": "Pd at 0.0 and 3.9 Å in Pd(100)", "rev-vdW-DF2": -0.36, "RPBE": -0.14, "r²SCAN+rVV10": -0.28}, {"member": "Pd at 0.0 and 4.5 Å in Pd(111)", "RPBE": -0.27, "BEEF-vdW": -0.26}, {"member": "Pt at 0.0 and 4.6 Å in Pt(111)", "RPBE": -0.7, "r²SCAN+rVV10": -0.8}, {"member": "Pt at 1.0 and 4.0 Å in PtSi(011)", "note": "At 1.0 Å the guest lies 1.9 Å off the site, beside or over the vacancy, rather than in it. The state at 4.0 Å isn't the lowest that was found. A structure with one of the film's atoms moved by over 1.5 Å lies 0.90 eV lower, in rev-vdW-DF2 on the structures' mesh, and such structures weren't sought for themselves.", "rev-vdW-DF2": -2.7, "RPBE": -2.52, "BEEF-vdW": -2.62, "r²SCAN+rVV10": -2.84}, {"member": "Rh at 0.0 and 3.7 Å in Rh(100)", "rev-vdW-DF2": -1.66, "RPBE": -1.42, "BEEF-vdW": -1.38, "r²SCAN+rVV10": -1.65}, {"member": "Rh at 0.0 and 4.3 Å in Rh(111)", "rev-vdW-DF2": -1.56, "RPBE": -1.35, "BEEF-vdW": -1.31, "r²SCAN+rVV10": -1.55}, {"member": "Rh at 0.0 and 4.5 Å in Rh(211)", "rev-vdW-DF2": -2.15, "RPBE": -1.86, "BEEF-vdW": -1.81, "r²SCAN+rVV10": -2.14}, {"member": "Rh at 0.0 and 5.2 Å in Rh(110)", "note": "The state at 5.2 Å may be a magnet, as its test with spin gave no usable energy.", "rev-vdW-DF2": -1.85, "RPBE": -1.55, "BEEF-vdW": -1.51, "r²SCAN+rVV10": -1.79}, {"member": "Rh at 0.2 and 4.3 Å in RhAl(110)", "note": "At 0.2 Å the guest lies 1.0 Å off the site, beside or over the vacancy, rather than in it. The state at 2.3 Å isn't the lowest that was found. A structure with one of the film's atoms moved by over 1.5 Å lies 1.71 eV lower, in rev-vdW-DF2 on the structures' mesh, and such structures weren't sought for themselves.", "rev-vdW-DF2": -3.28, "RPBE": -3.14, "BEEF-vdW": -3.18, "r²SCAN+rVV10": -3.45}, {"member": "Rh at 0.5 and 3.3 Å in MnP-type RhSi(011)", "note": "At 0.5 Å the guest lies 1.5 Å off the site, beside or over the vacancy, rather than in it. The state at 3.3 Å has a whole plane of the film shifted sideways by 0.4 Å, so its energy may depend on the slab's size.", "rev-vdW-DF2": -1.72, "RPBE": -1.58, "BEEF-vdW": -1.7, "r²SCAN+rVV10": -1.61}, {"member": "Ru at 0.0 and 3.9 Å in Ru(10-15)", "rev-vdW-DF2": -3.02, "RPBE": -2.78, "BEEF-vdW": -2.77, "r²SCAN+rVV10": -3.05}, {"member": "Ru at 0.0 and 4.2 Å in Ru(0001)", "rev-vdW-DF2": -2.59, "RPBE": -2.41, "BEEF-vdW": -2.38, "r²SCAN+rVV10": -2.65}, {"member": "Ru at 0.0 and 4.2 Å in RuAl(110)", "rev-vdW-DF2": -2.46, "RPBE": -2.33, "BEEF-vdW": -2.33, "r²SCAN+rVV10": -2.38}, {"member": "Ru at 0.0 and 4.4 Å in Ru(10-11)", "rev-vdW-DF2": -2.7, "RPBE": -2.48, "BEEF-vdW": -2.45, "r²SCAN+rVV10": -2.72}, {"member": "Ru at 0.0 and 4.6 Å in Ru(10-10)", "rev-vdW-DF2": -2.69, "RPBE": -2.45, "BEEF-vdW": -2.46, "r²SCAN+rVV10": -2.69}, {"member": "Ru at 0.2 and 4.2 Å in CsCl-type RuSi(110)", "note": "At 0.2 Å the guest lies 2.0 Å off the site, beside or over the vacancy, rather than in it. The state at 2.2 Å isn't the lowest that was found. A structure with one of the film's atoms moved by over 1.5 Å lies 1.83 eV lower, in rev-vdW-DF2 on the structures' mesh, and such structures weren't sought for themselves.", "rev-vdW-DF2": -3.62, "RPBE": -3.51, "BEEF-vdW": -3.57, "r²SCAN+rVV10": -3.89}, {"member": "Ru at 1.3 and 4.3 Å in RuAl(100)", "note": "The state at 1.3 Å isn't the lowest that was found. A structure with the guest over 2.4 Å from the site lies 0.98 eV lower, in rev-vdW-DF2 on the structures' mesh, and such structures weren't sought for themselves.", "rev-vdW-DF2": 1.16, "RPBE": 1.25, "BEEF-vdW": 1.27, "r²SCAN+rVV10": 1.48}, {"member": "Si at 0.0 and 3.2 Å in Mo₃Si(110)", "rev-vdW-DF2": -1.58, "RPBE": -1.58, "BEEF-vdW": -1.66, "r²SCAN+rVV10": -1.56}, {"member": "Si at 0.0 and 3.8 Å in CoSi₂(110)", "rev-vdW-DF2": -1.7, "RPBE": -1.68, "BEEF-vdW": -1.78, "r²SCAN+rVV10": -1.74}, {"member": "Si at 0.0 and 4.1 Å in NbSi₂(10-12)", "rev-vdW-DF2": -1.59, "RPBE": -1.64, "BEEF-vdW": -1.73, "r²SCAN+rVV10": -1.58}, {"member": "Si at 0.0 and 4.2 Å in CsCl-type RuSi(110)", "rev-vdW-DF2": -2.48, "RPBE": -2.51, "BEEF-vdW": -2.55, "r²SCAN+rVV10": -2.6}, {"member": "Si at 0.0 and 4.2 Å in MnP-type RhSi(011)", "rev-vdW-DF2": -1.35, "RPBE": -1.33, "BEEF-vdW": -1.46, "r²SCAN+rVV10": -1.39}, {"member": "Si at 0.0 and 4.2 Å in TaSi₂(10-12)", "rev-vdW-DF2": -1.78, "RPBE": -1.83, "BEEF-vdW": -1.94, "r²SCAN+rVV10": -1.8}, {"member": "Si at 0.0 and 4.4 Å in C54-TiSi₂(111)", "rev-vdW-DF2": -1.58, "RPBE": -1.62, "BEEF-vdW": -1.77, "r²SCAN+rVV10": -1.56}, {"member": "Si at 0.0 and 4.4 Å in CoSi(100)", "note": "The clean slab may be a magnet, as its test with spin gave no usable energy.", "rev-vdW-DF2": -2.18, "RPBE": -2.17, "BEEF-vdW": -2.28, "r²SCAN+rVV10": -2.31}, {"member": "Si at 0.0 and 4.4 Å in tetragonal MoSi₂(112)", "rev-vdW-DF2": -2.26, "RPBE": -2.35, "BEEF-vdW": -2.47, "r²SCAN+rVV10": -2.28}, {"member": "Si at 0.0 and 4.4 Å in tetragonal WSi₂(112)", "rev-vdW-DF2": -2.55, "RPBE": -2.65, "BEEF-vdW": -2.79, "r²SCAN+rVV10": -2.59}, {"member": "Si at 0.0 and 4.5 Å in IrSi(011)", "note": "The state at 1.5 Å isn't the lowest that was found. A structure with the guest over 2.4 Å from the site lies 0.04 eV lower, in rev-vdW-DF2 on the structures' mesh, and such structures weren't sought for themselves. The state at 4.5 Å has a whole plane of the film shifted sideways by 0.3 Å, so its energy may depend on the slab's size.", "rev-vdW-DF2": -1.26, "RPBE": -1.24, "BEEF-vdW": -1.48, "r²SCAN+rVV10": -1.3}, {"member": "Si at 0.0 and 4.5 Å in hexagonal MoSi₂(10-11)", "rev-vdW-DF2": -2.43, "RPBE": -2.52, "BEEF-vdW": -2.66, "r²SCAN+rVV10": -2.53}, {"member": "Si at 0.0 and 4.5 Å in tetragonal MoSi₂(110)", "note": "At 0.0 Å the guest lies 1.2 Å off the site, beside or over the vacancy, rather than in it.", "rev-vdW-DF2": -1.88, "RPBE": -1.96, "BEEF-vdW": -2.06, "r²SCAN+rVV10": -1.84}, {"member": "Si at 0.0 and 4.6 Å in C54-TiSi₂(131)", "rev-vdW-DF2": -1.41, "RPBE": -1.45, "BEEF-vdW": -1.58, "r²SCAN+rVV10": -1.44}, {"member": "Si at 0.0 and 4.6 Å in NiSi₂(111)", "note": "The state at 1.4 Å isn't the lowest that was found. A structure with the guest over 2.4 Å from the site lies 0.61 eV lower, in rev-vdW-DF2 on the structures' mesh, and such structures weren't sought for themselves.", "rev-vdW-DF2": -1.5, "RPBE": -1.48, "BEEF-vdW": -1.59, "r²SCAN+rVV10": -1.62}, {"member": "Si at 0.0 and 4.9 Å in NiSi(111)", "rev-vdW-DF2": -1.58, "RPBE": -1.58, "BEEF-vdW": -1.67, "r²SCAN+rVV10": -1.61}, {"member": "Si at 0.0 and 5.0 Å in NiSi(010)", "note": "The state at 1.6 Å isn't the lowest that was found. A structure with one of the film's atoms moved by over 1.5 Å lies 0.78 eV lower, in rev-vdW-DF2 on the structures' mesh, and such structures weren't sought for themselves.", "rev-vdW-DF2": -1.8, "RPBE": -1.83, "BEEF-vdW": -1.94, "r²SCAN+rVV10": -1.89}, {"member": "Si at 0.0 and 5.0 Å in TiSi(210)", "note": "The state at 0.0 Å may be a magnet, as its test with spin gave no usable energy.", "rev-vdW-DF2": -1.69, "RPBE": -1.74, "BEEF-vdW": -1.88, "r²SCAN+rVV10": -1.77}, {"member": "Si at 0.0 and 5.1 Å in PtSi(011)", "note": "The state at 1.9 Å isn't the lowest that was found. A structure with the guest over 2.4 Å from the site lies 0.24 eV lower, in rev-vdW-DF2 on the structures' mesh, and such structures weren't sought for themselves.", "rev-vdW-DF2": -1.53, "RPBE": -1.52, "BEEF-vdW": -1.62, "r²SCAN+rVV10": -1.56}, {"member": "Si at 0.0 and 5.1 Å in Ti₅Si₃(0001)", "rev-vdW-DF2": -1.21, "RPBE": -1.21, "BEEF-vdW": -1.35, "r²SCAN+rVV10": -1.2}, {"member": "Si at 0.0 and 5.4 Å in C49-TiSi₂(021)", "rev-vdW-DF2": -1.79, "RPBE": -1.87, "BEEF-vdW": -2.02, "r²SCAN+rVV10": -1.84}, {"member": "Si at 0.0 and 5.6 Å in ZrSi₂(021)", "note": "The state at 5.3 Å wasn't fully relaxed, and has a force of 0.11 eV/Å.", "rev-vdW-DF2": -1.52, "RPBE": -1.58, "BEEF-vdW": -1.71, "r²SCAN+rVV10": -1.54}, {"member": "Si at 0.0 and 6.1 Å in CoSi₂(111)", "note": "The state at 1.5 Å isn't the lowest that was found. A structure with the guest over 2.4 Å from the site lies 0.82 eV lower, in rev-vdW-DF2 on the structures' mesh, and such structures weren't sought for themselves.", "rev-vdW-DF2": -1.79, "RPBE": -1.79, "BEEF-vdW": -1.9, "r²SCAN+rVV10": -1.85}, {"member": "Si at 0.4 and 5.4 Å in ScSi(010)", "note": "The state at 5.4 Å may be a magnet, as its test with spin gave no usable energy.", "rev-vdW-DF2": -0.58, "BEEF-vdW": -0.64, "r²SCAN+rVV10": -0.58}, {"member": "Si at 0.6 and 3.5 Å in δ-Ni₂Si(100)", "note": "At 0.6 Å the guest lies 0.9 Å off the site, beside or over the vacancy, rather than in it. The clean slab may be a magnet, as its test with spin gave no usable energy.", "rev-vdW-DF2": -1.31, "RPBE": -1.29, "BEEF-vdW": -1.36, "r²SCAN+rVV10": -1.43}, {"member": "Ta at 0.0 and 4.6 Å in Ta(110)", "rev-vdW-DF2": -1.27, "RPBE": -1.28, "BEEF-vdW": -1.32, "r²SCAN+rVV10": -1.27}, {"member": "Ta at 0.8 and 4.2 Å in TaSi₂(10-12)", "note": "At 0.8 Å the guest lies 1.4 Å off the site, beside or over the vacancy, rather than in it. The state at 3.3 Å isn't the lowest that was found. A structure with one of the film's atoms moved by over 1.5 Å lies 0.44 eV lower, in rev-vdW-DF2 on the structures' mesh, and such structures weren't sought for themselves. The state at 4.2 Å isn't the lowest that was found. A structure with one of the film's atoms moved by over 1.5 Å lies 0.09 eV lower, in rev-vdW-DF2 on the structures' mesh, and such structures weren't sought for themselves.", "rev-vdW-DF2": -3.26, "RPBE": -3.21, "BEEF-vdW": -3.44, "r²SCAN+rVV10": -3.43}, {"member": "Ta at 1.3 and 4.0 Å in Al₃Ta(110)", "note": "At 1.3 Å the guest lies 2.2 Å off the site, beside or over the vacancy, rather than in it. At 4.0 Å the guest lies 0.9 Å off the site, beside or over the vacancy, rather than in it.", "rev-vdW-DF2": -1.1, "RPBE": -1.14, "BEEF-vdW": -1.2, "r²SCAN+rVV10": -1.22}, {"member": "Ti at 0.0 and 4.5 Å in Ti(0001)", "note": "The clean slab is 0.02 eV lower with spin in rev-vdW-DF2, with a moment of 5.1 μB. Every method's energy includes that gain, and the structure wasn't relaxed with it. The state at 2.2 Å is 0.02 eV lower with spin in rev-vdW-DF2, with a moment of 7.0 μB. Every method's energy includes that gain, and the structure wasn't relaxed with it. The state at 4.5 Å is 0.02 eV lower with spin in rev-vdW-DF2, with a moment of 5.5 μB. Every method's energy includes that gain, and the structure wasn't relaxed with it.", "rev-vdW-DF2": -1.19, "RPBE": -1.24, "BEEF-vdW": -1.29, "r²SCAN+rVV10": -1.35}, {"member": "Ti at 0.0 and 4.6 Å in C54-TiSi₂(131)", "rev-vdW-DF2": -3.14, "RPBE": -3.01, "BEEF-vdW": -3.19, "r²SCAN+rVV10": -3.19}, {"member": "Ti at 0.2 and 4.2 Å in TiN(100)", "note": "At 0.2 Å the guest lies 1.2 Å off the site, beside or over the vacancy, rather than in it.", "rev-vdW-DF2": -3.67, "RPBE": -3.56, "BEEF-vdW": -3.65, "r²SCAN+rVV10": -3.63}, {"member": "Ti at 0.2 and 5.1 Å in Ti₅Si₃(0001)", "note": "The state at 1.1 Å isn't the lowest that was found. A structure with one of the film's atoms moved by over 1.5 Å lies 1.58 eV lower, in rev-vdW-DF2 on the structures' mesh, and such structures weren't sought for themselves.", "rev-vdW-DF2": -1.97, "RPBE": -1.92, "BEEF-vdW": -1.96, "r²SCAN+rVV10": -2.05}, {"member": "Ti at 0.4 and 5.1 Å in TiSi(210)", "note": "At 0.4 Å the guest lies 1.3 Å off the site, beside or over the vacancy, rather than in it.", "rev-vdW-DF2": -2.8, "RPBE": -2.7, "BEEF-vdW": -2.83, "r²SCAN+rVV10": -2.77}, {"member": "Ti at 1.0 and 4.7 Å in C54-TiSi₂(111)", "note": "At 1.0 Å the guest lies 2.2 Å off the site, beside or over the vacancy, rather than in it. The state at 1.8 Å isn't the lowest that was found. A structure with the guest over 2.4 Å from the site lies 0.62 eV lower, in rev-vdW-DF2 on the structures' mesh, and such structures weren't sought for themselves.", "rev-vdW-DF2": -2.62, "RPBE": -2.64, "BEEF-vdW": -2.79, "r²SCAN+rVV10": -2.73}, {"member": "Ti at 1.3 and 4.0 Å in Al₃Ti(110)", "note": "At 1.3 Å the guest lies 2.1 Å off the site, beside or over the vacancy, rather than in it. At 4.0 Å the guest lies 0.9 Å off the site, beside or over the vacancy, rather than in it.", "RPBE": -0.65}, {"member": "Ti at 1.3 and 4.2 Å in γ-TiAl(110)", "BEEF-vdW": -0.86}, {"member": "W at 0.0 and 4.4 Å in W(110)", "rev-vdW-DF2": -3.12, "RPBE": -3.07, "BEEF-vdW": -3.12, "r²SCAN+rVV10": -3.17}, {"member": "W at 0.0 and 4.6 Å in W(100)", "rev-vdW-DF2": -4.08, "RPBE": -4.01, "BEEF-vdW": -4.1, "r²SCAN+rVV10": -4.11}]}]}